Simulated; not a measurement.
{"step": "CH3CH2OH* → CH3CHOH* + H*", "covered_by": "Cl*, 6 in the cell, or 5.9 a nm²", "face": "Ru(0001)", "about": "Part of a network of reactions for the thermal atomic layer deposition of Ru on itself. The slab was cut from the crystal at rev-vdW-DF2's lattice (a = 2.711, c = 4.276 Å), and is 6.4 Å thick, with its lowest 50% of atoms held. In rev-vdW-DF2's tests of this slab with Cl, CO and an adatom, a finer k-mesh than the energies' moved an energy of adsorption by up to 0.01 eV (0.5%), a wider cell (where the site was the same) by 0.01 eV (0.6%), and more held layers by 0.07 eV (3.3%), where the percentages are of those energies' mean size.", "method": "Plane-wave PAW DFT in our DFT code. rev-vdW-DF2 made the structures and vibrations, from starts that learned potentials proposed, and r²SCAN+rVV10, optB88-vdW and RPBE are single points on those structures. optB88-vdW is close kin to rev-vdW-DF2, so their agreement shows little. RPBE has no dispersion, so it binds large fragments too weakly, to the slab and to each other. A star marks what is adsorbed. Energies are electronic, with no zero-point energy unless they say so. PET-MAD ran with D3 dispersion. The slab is Ru64, with its lowest 32 atoms held, in a cell of 1.02 nm² by 25 Å, with a dipole correction. Its k-mesh is 2×2 shifted for structures and 3×3 shifted for energies, which are extrapolated from a Gaussian smearing of 0.2 eV. Each energy had a search for lower electronic states. rev-vdW-DF2's also tested for a magnet, and the other methods have spin only where it found one. In a bond or a structure the slab's atoms are marked (s) and the layer's (l), and z is from the slab's highest atom under the layer alone. Atoms count as bonded within 1.22 times the sum of their covalent radii plus 0.1 Å, and hollows of different stacking aren't told apart. Wavenumbers are with the slab held still, so by the reduced mass the stretch of a bond to one of its atoms is too low, by up to about half where that atom is much the lighter. The layer is held still too, so the stretch of a heavy atom's bond to one of its light atoms can be several times too low. The layer's copies are spectators, and whatever the equation names is added to them. Every structure has that same count, which stay whole on the slab but are arranged anew, and its energy is taken against the layer alone, as its own search arranged it, which needn't be the lowest way. What is added can squeeze the spectators into the rest of a small cell, which can cost more than on a wide face at this coverage. Only a metal atom that is added, bare or in a complex, may bond to spectators, and not if one of its ligands is their like. Any other bond to one counts as another species, and so as another step. Whether such a layer would form, or last at a process's temperature, isn't tested here. Each reactant and product is at its lowest found, in a cell of its own with the whole layer.", "the_layer_alone_in_rev-vdW-DF2": {"copies_by_their_bonds": {"Cl to 3 Ru": 4, "Cl to 2 Ru": 2}}, "search": "The learned potential PET-MAD began 18 scans and 40 guesses with the bonds half made, tried tops in 112 further arrangements of the spectators, and refined the lowest. DFT tried 3 of its lowest paths, and a lower one may exist. Moves between sites, of the spectators too, are taken to be faster than the step.", "known_errors": ["Against 15 barriers of small molecules on Ru, Rh, Ir and NiAl, derived from measurements (three are those of functionals that match molecular beams, one of them RPBE), the mean absolute error was 0.41 eV (46% of the mean size) in rev-vdW-DF2, 0.50 (55%) in r²SCAN+rVV10, 0.35 (39%) in optB88-vdW and 0.16 (18%) in RPBE. On average rev-vdW-DF2 put the 7 from the gas 0.56 eV (77%) too low, the 5 splittings on the surface 0.29 eV (31%) too low and the 3 recombinations 0.28 eV (22%) too high. In rev-vdW-DF2, 29 differences between them of over 0.2 eV (0.87 on average) were 58% off, and 86% had the right sign. So rev-vdW-DF2 missed our pass mark (0.2 eV and 25%, with differences under 50% off and 85% right in sign). RPBE met it. Trends between faces are barely tested. No measured case had a halogen, a precursor or a large ligand, or was on Mo or a silicide.", "That check is of clean faces. Among spectators only two values were checked, water's binding among O on Ru and CO's barrier to burning among O on Rh (with 0.44 of a layer, against the measured 0.5), and the mean absolute error was 0.18 eV (20% of the mean size) in rev-vdW-DF2, 0.33 (37%) in r²SCAN+rVV10, 0.18 (21%) in optB88-vdW and 0.27 (30%) in RPBE. These are too few for a pass.", "A lower arrangement may exist. A fragment that is no step's reactant has seldom had such a start.", "Of 161 random states and tops on covered faces, a search twice as long from another seed found one lower by over 0.1 eV for 29 (18%), by 1.12 eV at most, and only a higher one for 25. It found one for 1 of the 2 that had none.", "In 14 random cases with no spin in the narrower cells, VASP's r²SCAN+rVV10 gave the saddles' heights over their two ends within 0.008 eV of this program's on average (1.0% of their mean size), and 0.04 eV at worst."], "outcome": "The top is a saddle that was converged on DFT's forces, with a negative curvature along its mode. DFT relaxations from its two sides gave the structures before and after it. Those could stop at 0.05 eV/Å, so either may be a shelf and no true minimum.", "top_above_the_reactants_eV": {"covered": {"rev-vdW-DF2": 0.93, "r²SCAN+rVV10": 0.96, "optB88-vdW": 1.03, "RPBE": 1.28, "range": "0.35 eV, 33% of their mean size (0.10 eV without RPBE)"}, "clean": {"rev-vdW-DF2": 0.63, "r²SCAN+rVV10": 0.63, "optB88-vdW": 0.75, "RPBE": 0.83}}, "top_above_the_free_molecule_eV": {"covered": {"rev-vdW-DF2": -0.05, "r²SCAN+rVV10": -0.19, "optB88-vdW": -0.08, "RPBE": 1.1, "range": "1.29 eV, 363% of their mean size (0.14 eV without RPBE)", "signs": "differ, but only by RPBE's"}, "clean": {"rev-vdW-DF2": -0.2, "r²SCAN+rVV10": -0.39, "optB88-vdW": -0.12, "RPBE": 0.8}}, "top_above_the_products_eV": {"covered": {"rev-vdW-DF2": 0.63, "r²SCAN+rVV10": 0.68, "optB88-vdW": 0.63, "RPBE": 0.5, "range": "0.18 eV, 30% of their mean size (0.05 eV without RPBE)"}, "clean": {"rev-vdW-DF2": 0.86, "r²SCAN+rVV10": 0.94, "optB88-vdW": 0.82, "RPBE": 0.73}}, "reaction_energy_eV": {"covered": {"rev-vdW-DF2": 0.29, "r²SCAN+rVV10": 0.28, "optB88-vdW": 0.4, "RPBE": 0.78, "range": "0.50 eV, 114% of their mean size (0.12 eV without RPBE)", "signs": "agree"}, "clean": {"rev-vdW-DF2": -0.22, "r²SCAN+rVV10": -0.31, "optB88-vdW": -0.07, "RPBE": 0.09}}, "rise_of_the_top_from_the_clean_face_eV": {"rev-vdW-DF2": 0.15, "r²SCAN+rVV10": 0.19, "optB88-vdW": 0.04, "RPBE": 0.3, "range": "0.26 eV, 153% of their mean size (0.15 eV without RPBE)", "signs": "agree"}, "rates": {"about": "By transition-state theory, at kT/h over the highest in free energy of the top and the two sides, with no tunnelling, diffusion or count of equivalent paths. Where two fragments meet, a constant is per site, and is to be multiplied by both coverages. The adsorbate's atoms vibrate harmonically on a rigid slab, with imaginary modes and those under 50 cm⁻¹ raised to that, which understates the entropy of what is loosely bound. They leave out the layer's own vibrations and the entropy of its arrangements.", "°C": [200, 300, 400], "forward": {"rev-vdW-DF2_zero_point_change_to_the_top_eV": -0.19, "rev-vdW-DF2_prefactor_over_the_top_at_300_°C_per_s": "4.1e+11", "log10_rate_constant_per_s": {"rev-vdW-DF2": [3.7, 5.1, 6.1], "r²SCAN+rVV10": [3.4, 4.8, 5.9], "optB88-vdW": [2.6, 4.2, 5.3], "RPBE": [-0.1, 2.0, 3.5], "range": [3.8, 3.1, 2.6], "range_without_RPBE": [1.1, 0.9, 0.8]}}, "backward": {"rev-vdW-DF2_zero_point_change_to_the_top_eV": -0.04, "rev-vdW-DF2_prefactor_over_the_top_at_300_°C_per_s": "1.7e+13", "log10_rate_constant_per_s": {"rev-vdW-DF2": [6.8, 8.0, 8.8], "r²SCAN+rVV10": [6.3, 7.6, 8.5], "optB88-vdW": [6.8, 8.0, 8.8], "RPBE": [8.2, 9.1, 9.8], "range": [1.9, 1.5, 1.3], "range_without_RPBE": [0.5, 0.4, 0.3]}}, "from_the_gas": {"about": "Of an ideal gas that is trapped at every collision, and then either leaves or takes this step, on 15 sites a nm². It assumes a free way to where the path begins, which may be a ready hole in the layer, so the real chance may be orders of magnitude lower.", "collisions_per_site_and_s_at_10_Pa": [12000.0, 11000.0, 10000.0], "log10_chance_per_collision_if_the_way_in_is_free": {"rev-vdW-DF2": [-3.2, -3.4, -3.5], "r²SCAN+rVV10": [-1.7, -2.2, -2.4], "optB88-vdW": [-2.9, -3.1, -3.3], "RPBE": [-15.5, -13.5, -12.1], "range": [13.8, 11.3, 9.7], "range_without_RPBE": [1.5, 1.2, 1.1]}}}, "in_rev-vdW-DF2": {"apart": {"CH3CH2OH*": "O to 1 Ru", "CH3CHOH*": "C to 1 Ru; O to 1 Ru", "H*": "H to 3 Ru"}, "along_the_path": {"before": {"eV_against_the_top_on_the_structures_mesh": -0.72, "parting_C5–H6_Å": 1.11, "bonded": "O to 1 Ru"}, "top": {"eV_against_the_top_on_the_structures_mesh": 0.0, "parting_C5–H6_Å": 1.58, "bonded": "C to 1 Ru; H to 1 Ru; O to 1 Ru"}, "after": {"eV_against_the_top_on_the_structures_mesh": -0.42, "parting_C5–H6_Å": 2.34, "bonded": "C to 1 Ru; H to 3 Ru; O to 1 Ru"}}, "at_the_top": {"bonds_to_the_slab_Å": {"C5–Ru(s)": [2.32], "H6–Ru(s)": [1.7], "O8–Ru(s)": [2.2]}, "own_bonds_Å": {"C1–H2": 1.1, "C1–H3": 1.1, "C1–H4": 1.1, "C1–C5": 1.51, "C5–H7": 1.1, "C5–O8": 1.45, "O8–H9": 1.0}, "bader_charge_e": -0.08, "bader_charges_e": {"C1": 0.03, "H2": 0.03, "H3": 0.03, "H4": 0.02, "C5": 0.27, "H6": -0.05, "H7": 0.07, "O8": -1.05, "H9": 0.58}, "work_function_eV": {"the_layer_alone": 5.26, "with_it": 4.98}, "wavenumbers_cm-1": "910i 120 135 158 218 245 287 414 466 492 734 800 916 1004 1044 1084 1218 1306 1353 1418 1434 1737 2935 3001 3009 3035 3069", "to_the_nearest_spectators_Å": ["H9–Cl(l) 2.09", "H7–Cl(l) 2.42", "H3–Cl(l) 2.73"], "structure_Å": "C1 0.00 0.00 3.43; H2 -0.50 0.98 3.46; H3 -0.77 -0.79 3.39; H4 0.57 -0.12 4.37; C5 0.95 -0.04 2.25; H6 -0.28 -0.22 1.26; H7 1.70 0.75 2.35; O8 1.60 -1.33 2.14; H9 2.53 -1.32 2.50; Ru(s) 0.61 0.55 0.04; Ru(s) 1.93 -1.74 0.00; Cl(l) 4.56 -1.80 2.39; Cl(l) 3.75 2.00 2.01; Cl(l) -2.08 -2.69 1.93"}}, "doubts": ["The barrier to getting through the layer from the gas has no estimate here, and may be what limits this step."], "run_times": ["a search for a fragment's layers with the learned potential PET-MAD (77 atoms): 969 s on 16 vCPUs (AMD EPYC).", "anneals by molecular dynamics, and relaxations with a learned potential, and not DFT (70 atoms): 92 s on one shared H100.", "relaxations with a learned potential, and not DFT (70 atoms): 1 s on one shared H100.", "rev-vdW-DF2 relaxation of a slab in our DFT code, 4 runs (70 atoms): 33 to 39 s each on 16 vCPUs (AMD EPYC).", "rev-vdW-DF2 single point on a slab in our DFT code, with a search for lower electronic states, 4 runs (70 to 79 atoms): 27 to 332 s each on 16 vCPUs (AMD EPYC, Intel Xeon).", "a search for a fragment's poses with the learned potential PET-MAD (73 atoms): 153 s on 16 vCPUs (AMD EPYC).", "a search for a step's saddles with the learned potential PET-MAD, 2 runs (73 to 79 atoms): 851 to 1,256 s each on 16 vCPUs (AMD EPYC).", "a search for a fragment's poses among spectators with the learned potential PET-MAD (79 atoms): 726 s on 16 vCPUs (Intel Xeon).", "rev-vdW-DF2 search for a saddle and its ends in our DFT code, with the learned potential PET-MAD choosing the steps (79 atoms): 1,058 s on 16 vCPUs (AMD EPYC).", "r²SCAN+rVV10 single point on a slab in our DFT code, with a search for lower electronic states, 2 runs (70 to 79 atoms): 141 to 151 s each on 16 vCPUs (AMD EPYC).", "optB88-vdW single point on a slab in our DFT code, with a search for lower electronic states, 2 runs (70 to 79 atoms): 41 to 72 s each on 16 vCPUs (AMD EPYC).", "RPBE single point on a slab in our DFT code, with a search for lower electronic states, 2 runs (70 to 79 atoms): 38 to 55 s each on 16 vCPUs (AMD EPYC).", "rev-vdW-DF2 force constants of an adsorbate by finite differences in our DFT code, 2 runs (79 atoms): 376 to 565 s each on 16 vCPUs (AMD EPYC)."]}